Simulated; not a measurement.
{"film": "amorphous In–Ga–Mg oxide (In:Ga:Mg = 1:1:1)", "defect": "one added H", "series": "Added H atoms in amorphous In–Ga–Mg oxide (In:Ga:Mg = 1:1:1), from site to site", "method": "Plane-wave PAW DFT in our DFT code, at the one k-point (¼, ¼, ¼) and at the film's own fixed lattice. r²SCAN found the structures, with the middle of a smooth cutoff at 330 eV in the searches and then at 540 eV. HSE06, DD-PBE0 and HISS are single points at those structures, at 510 eV. DD-PBE0 has 1/ε∞ = 0.3 of exact exchange, by the film's calculated ε∞, and HISS is a double range-separated hybrid. An even number of electrons was relaxed without spin, and then tested for a lower magnetic state in r²SCAN, but in the hybrids only at saddles with a narrow gap. \"HSE06, relaxed\" is no single point, but has each structure converged again in HSE06. At each charge DFT relaxed starting structures about the site, and for a full shell that stayed there a learned potential proposed more. The lowest form at the site was taken, which needn't be the lowest in the cell. Where hops were searched, it then settled, step by step, into any lower minimum that it reaches with its electrons kept, either over less than 0.2 eV or, if that minimum is no hop away, by a way no higher than its lowest hop. Values are for the settled form unless they say otherwise. H was searched throughout one sphere, of radius 3.5 Å about an O, so its forms lie at different places. At +1 it's a hydroxyl. At −1 it was searched as H⁻ on metal, and separately as a hydroxyl beside two electrons that metals trap within 4.2 Å of the H, and a level takes the lower of those in each method unless it says otherwise. That second search mostly began by drawing two metals together as the O between them made way, or by making room for a lone pair on any Sn, Sb or Ge. It had no learned potential, hops or settling, so how fast its form arises is unknown, and charge 0 wasn't started from it. A hop moves an O or H by over 1.5 Å to another site, or changes what an H is bonded to. It keeps any trapped electrons at every minimum and saddle on its way, and in r²SCAN has a barrier back of at least 0.15 eV. Its barrier is r²SCAN's highest saddle over the start, with no zero-point energy or correction for images. Where it has several, those within 0.1 eV of that one were tested too, and some lower ones, as where its prefactor is large. Its rate adds the waiting time over any of them that lengthens the wait by a quarter or more in some method. An untested one may still be the slowest. A rate is along that one way, and counts no time in any minimum but the start. A hop's end may fall further. A single hop may be undone, so these aren't the activation energies of diffusion. Climbing-image nudged elastic bands (NEBs) ran towards the likeliest neighbouring minima. A saddle was sought at each hump, and any that converged was relaxed down both sides, until saddles, or NEBs with no hump, joined the two ends, or a few rounds had run. The lowest hops found are given, with each sort of end in turn. Rates are from harmonic transition-state theory with quantum modes and no thermal expansion, times Skodje and Truhlar's tunnelling factor for a parabolic barrier. A prefactor is one saddle's rate divided by exp(−barrier/kT), so it includes the zero-point energy, which the barrier leaves out. Every method's rate has r²SCAN's prefactor, in which any other mode within 15 cm⁻¹ of zero counts as 15. The modes are the whole cell's, at the lower cutoff. Structures and charges are r²SCAN's. A metal counts as bonded to O and to H within 2.65 and 2.45 Å for In, 2.35 and 2.2 Å for Ga and 2.65 and 2.45 Å for Mg. A bond to O is broken or made if it passes that by 0.15 Å on both sides. Coordinates are in Å from the O, the vacant site, the H or the middle of two H.", "film's_making": "The film is modelled by 6 cubic and periodic cells of 154 atoms, with no surface and no hydrogen of their own. They're fully oxidised (In at +3, Ga at +3, Mg at +2), so no cation dopes them, and they have no carriers. A learned potential cooled each from a melt, at 30 K/ps from 1,900 to 700 K, at no pressure. Its cations began mixed at random, and cells so small can't show whether they would separate. r²SCAN relaxed the cells to zero pressure, though a cube keeps a shear stress, mostly of 1 to 2 GPa, and aged them: it put a vacancy (neutral, and +2) or a proton at each O, or a hydride beside each metal atom, relaxed, undid that and relaxed again, and kept forms that were over 0.04 eV lower with no O–O or metal–metal bond. A wider search can still find lower ones. A sputtered or ALD film isn't made so, and its structure may differ.", "known_errors": "A random sample of defects was repeated, across some tens of amorphous oxides of In or Sn with various other cations. At the same structures, 55 r²SCAN barriers differed in VASP by 0.04 eV (root mean square; 5% of their mean). Against the RPA at the same structures, 227 barriers differed by 14% of their mean in r²SCAN, 8% in HSE06, 7% in DD-PBE0 and 18% in HISS (root mean squares). On average r²SCAN's were 7% lower, and HISS's 7% higher. The following tests are of the same methods in amorphous In–Ga–Zn oxides, and not in this film. At 34 sites r²SCAN's search was repeated with twice the effort and another seed. Of their 50 lowest barriers, 37 stayed within 0.05 eV. The rest moved by a median of 24%, and three several-fold, mostly as the defect began in another form. At the full cutoff and with opposite finite differences, 12 hops' r²SCAN prefactors moved by 0.08 of a decade (root mean square; 20%), but the harmonic approximation itself wasn't tested. Converged again in cells eight times as large, in r²SCAN at the lower cutoff, 61 barriers moved by 0.10 eV (root mean square; 12% of their mean), and most where the defect rearranges the film widely. Nine more had saddles whose filled level lay over r²SCAN's conduction edge or within 0.3 eV of it, and at least four of those ionised. Even with their electrons kept at the defect, the nine fell by 25% on average (17% in HSE06 at those structures), and two by over 75%. ", "lab_check": "Nothing that this method gives for defects in this film has been checked against measurements. Against six measured amorphous oxides with Sn or Mg, HSE06's gaps were on average 31% too narrow, and HISS's and DD-PBE0's 12 and 15% off (root mean squares). What follows is of the same method in oxides of In, Ga and Zn alone. We found no measurement of single hops in a film, or of H⁻'s, so only H⁺'s long-range diffusion was tested. For H⁺ in crystalline In₂O₃, HSE06's diffusivity at 450 °C was 6 times the measured one, within our bar of 30 times, but its activation energy was 44% (0.21 eV) too high, which misses our bar of 25%. In amorphous InGaZnO₄, HSE06's diffusivity (a geometric mean of eight cells) was off from four measured ones by a factor of 12 (from the logarithms' root mean square), within the bar of 30, being about 12 times too low at 100 °C and 19 times too high at 400. Its activation energy was 54% (0.44 eV) over the slope through those four, which misses the bar of 25%, and the other methods' were 46 to 68% over. The search was widened after the first comparison, in which HSE06 had a factor of 14 and 61%. The four are from one study, by way of a later paper's figure, of films rich in H whose ratio we took to be 1:1:1, and don't lie on one line: deuterium's slope up to 200 °C is 0.89 eV, and H's from 300 °C is 1.29. In crystalline ZnO, where we set no bar as measured slopes disagree, HSE06's diffusivity at 300 °C was about 85 times two measured ones, which traps may lower. Models of films' anneals and transistors' drift that were built on like calculations have missed their tests against measurements.", "cell": {"atoms": "In22 Ga22 Mg22 O88", "side_Å": 12.46, "film's_density_g/cm³": 5.2}, "site": "cell 4, site 125, an O that was chosen at random, apart from its cell's others", "charges": [{"charge": "+1", "start": {"hydrogen_is": "a hydroxyl", "hydrogen": [{"nearest_O_Å": 1.015, "next_O_Å": 1.55, "between_those_O_Å": 2.55, "nearest_O's_metals": "Ga at 1.84 Å (4 O), In at 2.12 Å (5 O)", "Bader_charge_e": 0.63}]}, "search": "18 relaxations at neighbouring places, 26 NEBs and 26 saddles, after pooling with another search in this cell", "hops": [{"hop": "the proton moves to another O", "saddles_on_the_way": 1, "H_moves_Å": [1.59], "film's_change": {"furthest_move": "In by 1.38 Å", "move_over_0.5_Å": "1 In and 2 Mg", "bonds_broken": "2 In–O and 2 Mg–O", "bonds_made": "2 In–O and 3 Mg–O"}, "saddle": {"its_unstable_mode_moves_most": "In", "hydrogen": [{"nearest_O_Å": 1.005, "next_O_Å": 1.67, "between_those_O_Å": 2.61, "nearest_O's_metals": "Mg at 1.94 Å (4 O), Mg at 2.14 Å (5 O), In at 2.16 Å (4 O)", "Bader_charge_e": 0.62}], "atoms_within_3.5_Å_of_the_moving_H_xyz": "H 0.00 0.00 0.00; O -0.92 -0.13 0.39; O 1.57 -0.43 -0.34; Mg -0.15 -1.46 1.58; O -0.10 1.35 -1.91; In -1.87 -0.68 -1.47; Mg 1.33 0.03 -2.40; Mg -1.71 1.36 1.71; In 0.42 2.78 -0.40; O -0.37 -1.69 -2.38; Ga 2.92 0.79 -0.14; O 1.16 -0.74 2.81; O -1.64 2.67 0.02; O 2.16 2.29 0.70; O 0.78 -3.04 0.78; In 2.57 -2.26 -0.10", "imaginary_wavenumber_cm⁻¹": 43}, "end": {"hydrogen_is": "a hydroxyl", "hydrogen": [{"nearest_O_Å": 1.004, "next_O_Å": 1.71, "between_those_O_Å": 2.7, "nearest_O's_metals": "Mg at 1.95 Å (5 O), Mg at 2.09 Å (5 O), In at 2.18 Å (5 O)", "Bader_charge_e": 0.61}]}, "end_over_the_start_eV": {"r²SCAN": 0.05, "HSE06": 0.17, "DD-PBE0": 0.23, "HISS": 0.37, "HSE06, relaxed": 0.18}, "barrier_eV": {"r²SCAN": 0.38, "HSE06": 0.46, "DD-PBE0": 0.51, "HISS": 0.62, "HSE06, relaxed": 0.47}, "barrier's_range_across_methods": {"eV": 0.23, "percent_of_their_mean": 48}, "zero-point_change_eV": -0.03, "rates": {"100 °C": {"prefactor_THz": 5.8, "log10_of_the_rate_per_second": {"r²SCAN": 7.6, "HSE06": 6.5, "DD-PBE0": 5.9, "HISS": 4.4, "HSE06, relaxed": 6.5}, "range_in_decades": 3.1, "H's_rate_over_D's": 0.9}, "250 °C": {"prefactor_THz": 5.5, "log10_of_the_rate_per_second": {"r²SCAN": 9.0, "HSE06": 8.3, "DD-PBE0": 7.8, "HISS": 6.8, "HSE06, relaxed": 8.3}, "range_in_decades": 2.2, "H's_rate_over_D's": 0.9}, "400 °C": {"prefactor_THz": 5.5, "log10_of_the_rate_per_second": {"r²SCAN": 9.9, "HSE06": 9.3, "DD-PBE0": 8.9, "HISS": 8.1, "HSE06, relaxed": 9.3}, "range_in_decades": 1.7, "H's_rate_over_D's": 0.9}}}, {"hop": "the proton moves to another O", "saddles_on_the_way": 1, "H_moves_Å": [1.88], "film's_change": {"furthest_move": "In by 1.35 Å", "move_over_0.5_Å": "1 In and 1 Mg", "bonds_broken": "1 In–O", "bonds_made": "2 In–O and 1 Mg–O"}, "saddle": {"its_unstable_mode_moves_most": "H", "hydrogen": [{"nearest_O_Å": 1.199, "next_O_Å": 1.29, "between_those_O_Å": 2.47, "nearest_O's_metals": "Ga at 1.85 Å (4 O), In at 2.16 Å (5 O), Mg at 2.39 Å (5 O)", "Bader_charge_e": 0.61}], "atoms_within_3.5_Å_of_the_moving_H_xyz": "H 0.00 0.00 0.00; O 0.68 -0.62 0.76; O -0.48 0.89 -0.81; Mg 0.97 0.28 -2.12; Ga 2.13 0.53 0.84; O -2.06 -0.51 1.49; In -0.33 2.50 0.67; O 2.45 0.90 -0.97; O -1.38 -2.17 -1.44; In -2.71 -1.12 -0.32; Mg -0.81 -1.57 2.38; O 1.48 2.07 1.70; In 1.71 -2.52 0.80; Mg -0.85 2.45 -2.21; O -2.40 2.33 0.98", "imaginary_wavenumber_cm⁻¹": 994}, "end": {"hydrogen_is": "a hydroxyl", "hydrogen": [{"nearest_O_Å": 0.982, "next_O_Å": 1.96, "between_those_O_Å": 2.89, "nearest_O's_metals": "Mg at 2.03 Å (5 O), Mg at 2.06 Å (4 O), In at 2.25 Å (6 O)", "Bader_charge_e": 0.62}]}, "end_over_the_start_eV": {"r²SCAN": 0.24, "HSE06": 0.34, "DD-PBE0": 0.37, "HISS": 0.45, "HSE06, relaxed": 0.35}, "barrier_eV": {"r²SCAN": 0.86, "HSE06": 0.94, "DD-PBE0": 1.0, "HISS": 1.11, "HSE06, relaxed": 0.95}, "barrier's_range_across_methods": {"eV": 0.25, "percent_of_their_mean": 26}, "zero-point_change_eV": -0.15, "rates": {"100 °C": {"prefactor_THz": 2000.0, "log10_of_the_rate_per_second": {"r²SCAN": 3.7, "HSE06": 2.6, "DD-PBE0": 1.8, "HISS": 0.3, "HSE06, relaxed": 2.5}, "range_in_decades": 3.4, "H's_rate_over_D's": 4.4}, "250 °C": {"prefactor_THz": 500.0, "log10_of_the_rate_per_second": {"r²SCAN": 6.4, "HSE06": 5.6, "DD-PBE0": 5.1, "HISS": 4.0, "HSE06, relaxed": 5.6}, "range_in_decades": 2.5, "H's_rate_over_D's": 2.7}, "400 °C": {"prefactor_THz": 260.0, "log10_of_the_rate_per_second": {"r²SCAN": 8.0, "HSE06": 7.4, "DD-PBE0": 6.9, "HISS": 6.1, "HSE06, relaxed": 7.3}, "range_in_decades": 1.9, "H's_rate_over_D's": 2.1}}}, {"hop": "the proton moves to another O", "saddles_on_the_way": 1, "H_moves_Å": [2.92], "film's_change": {"furthest_move": "Mg by 0.84 Å", "move_over_0.5_Å": "1 Mg and 1 O", "bonds_broken": "1 In–O", "bonds_made": "1 In–O, 1 Ga–O and 1 Mg–O"}, "saddle": {"its_unstable_mode_moves_most": "H", "hydrogen": [{"nearest_O_Å": 1.036, "next_O_Å": 1.58, "between_those_O_Å": 2.51, "nearest_O's_metals": "Ga at 1.92 Å (4 O), Ga at 1.99 Å (4 O), Mg at 2.08 Å (5 O)", "Bader_charge_e": 0.63}], "atoms_within_3.5_Å_of_the_moving_H_xyz": "H 0.00 0.00 0.00; O -0.23 -0.47 0.89; O 0.24 -0.18 -1.55; Mg -1.63 -1.24 -0.44; Ga 1.42 -1.39 1.27; Ga 1.48 1.04 -2.00; Ga -1.47 -0.14 2.41; O -2.53 0.15 -1.27; O 0.87 2.61 -1.15; O 2.34 -1.93 -0.19; In 1.14 -2.04 -1.96; O -0.65 -2.83 -1.10; O 2.35 -0.36 2.44; O -2.95 0.61 1.73", "imaginary_wavenumber_cm⁻¹": 150}, "end": {"hydrogen_is": "a hydroxyl", "hydrogen": [{"nearest_O_Å": 0.968, "next_O_Å": 2.48, "between_those_O_Å": 2.64, "nearest_O's_metals": "Ga at 1.95 Å (4 O), Mg at 2.02 Å (5 O), Ga at 2.08 Å (5 O)", "Bader_charge_e": 0.61}]}, "end_over_the_start_eV": {"r²SCAN": 0.67, "HSE06": 0.77, "DD-PBE0": 0.82, "HISS": 0.9, "HSE06, relaxed": 0.78}, "barrier_eV": {"r²SCAN": 0.9, "HSE06": 0.92, "DD-PBE0": 0.94, "HISS": 0.99, "HSE06, relaxed": 0.93}, "barrier's_range_across_methods": {"eV": 0.09, "percent_of_their_mean": 10}, "zero-point_change_eV": -0.05, "rates": {"100 °C": {"prefactor_THz": 11.0, "log10_of_the_rate_per_second": {"r²SCAN": 0.9, "HSE06": 0.6, "DD-PBE0": 0.3, "HISS": -0.3, "HSE06, relaxed": 0.5}, "range_in_decades": 1.2, "H's_rate_over_D's": 1.4}, "250 °C": {"prefactor_THz": 8.3, "log10_of_the_rate_per_second": {"r²SCAN": 4.3, "HSE06": 4.0, "DD-PBE0": 3.8, "HISS": 3.4, "HSE06, relaxed": 4.0}, "range_in_decades": 0.9, "H's_rate_over_D's": 1.2}, "400 °C": {"prefactor_THz": 7.3, "log10_of_the_rate_per_second": {"r²SCAN": 6.2, "HSE06": 6.0, "DD-PBE0": 5.8, "HISS": 5.5, "HSE06, relaxed": 5.9}, "range_in_decades": 0.7, "H's_rate_over_D's": 1.2}}}, {"hop": "the proton moves to another O", "saddles_on_the_way": 1, "H_moves_Å": [2.76], "film's_change": {"furthest_move": "Mg by 0.88 Å", "move_over_0.5_Å": "1 Mg", "bonds_made": "1 In–O and 1 Mg–O"}, "saddle": {"its_unstable_mode_moves_most": "H", "hydrogen": [{"nearest_O_Å": 1.153, "next_O_Å": 1.35, "between_those_O_Å": 2.48, "nearest_O's_metals": "Ga at 1.86 Å (4 O), In at 2.14 Å (5 O), Mg at 2.17 Å (5 O)", "Bader_charge_e": 0.61}], "atoms_within_3.5_Å_of_the_moving_H_xyz": "H 0.00 0.00 0.00; O 0.77 0.34 0.79; O -1.03 -0.55 -0.67; Mg -0.65 -0.16 2.36; In -2.28 0.96 -0.12; In 1.88 -1.48 0.94; O 1.08 -2.23 -0.90; O -0.85 2.32 -0.98; Mg 0.69 1.62 -2.03; O -1.48 1.48 1.72; O 0.02 -2.03 1.86; In -0.88 -2.62 -0.13; Ga 2.02 1.72 0.87; O 2.24 2.16 -0.93; O 0.87 0.14 -3.26", "imaginary_wavenumber_cm⁻¹": 735}, "end": {"hydrogen_is": "a hydroxyl", "hydrogen": [{"nearest_O_Å": 0.976, "next_O_Å": 2.12, "between_those_O_Å": 2.74, "nearest_O's_metals": "In at 2.11 Å (4 O), In at 2.33 Å (6 O), In at 2.57 Å (6 O)", "Bader_charge_e": 0.58}]}, "end_over_the_start_eV": {"r²SCAN": 0.45, "HSE06": 0.45, "DD-PBE0": 0.44, "HISS": 0.47}, "barrier_eV": {"r²SCAN": 0.99, "HSE06": 1.04, "DD-PBE0": 1.08, "HISS": 1.18, "HSE06, relaxed": 1.04}, "barrier's_range_across_methods": {"eV": 0.19, "percent_of_their_mean": 18}, "zero-point_change_eV": -0.11, "rates": {"100 °C": {"prefactor_THz": 380.0, "log10_of_the_rate_per_second": {"r²SCAN": 1.2, "HSE06": 0.5, "DD-PBE0": 0.0, "HISS": -1.4, "HSE06, relaxed": 0.5}, "range_in_decades": 2.6, "H's_rate_over_D's": 3.2}, "250 °C": {"prefactor_THz": 140.0, "log10_of_the_rate_per_second": {"r²SCAN": 4.6, "HSE06": 4.1, "DD-PBE0": 3.7, "HISS": 2.8, "HSE06, relaxed": 4.1}, "range_in_decades": 1.9, "H's_rate_over_D's": 2.3}, "400 °C": {"prefactor_THz": 91.0, "log10_of_the_rate_per_second": {"r²SCAN": 6.5, "HSE06": 6.2, "DD-PBE0": 5.9, "HISS": 5.1, "HSE06, relaxed": 6.2}, "range_in_decades": 1.4, "H's_rate_over_D's": 1.9}}, "notes": ["At the end, relaxing in HSE06 led to another structure, with a move of 0.7 Å, so that has no value."]}]}, {"charge": "−1", "start": {"hydrogen_is": "H on metal", "hydrogen": [{"nearest_O_Å": 2.566, "its_metals": "In at 1.80 Å (5 O), Mg at 2.03 Å (5 O)", "Bader_charge_e": -0.51}]}, "search": "22 relaxations at neighbouring places, 18 NEBs and 21 saddles", "ionising": "It can give electrons to the conduction band, as it becomes a hydroxyl. In r²SCAN the lowest such way found has its top 1.13 eV over the start. That is only an upper bound, and has no rate, since the band lies well over its true edge at this k-point.", "hops": [{"hop": "H moves among the metals", "saddles_on_the_way": 1, "H_moves_Å": [2.24], "film's_change": {"furthest_move": "O by 0.63 Å", "move_over_0.5_Å": "1 O", "bonds_broken": "1 Mg–O"}, "saddle": {"its_unstable_mode_moves_most": "H", "hydrogen": [{"nearest_O_Å": 2.576, "its_metals": "Mg at 1.97 Å (5 O)", "Bader_charge_e": -0.69}], "atoms_within_3.5_Å_of_the_moving_H_xyz": "H 0.00 0.00 0.00; Mg -0.59 1.36 1.30; Ga 1.60 1.79 -0.55; Mg -2.32 -0.59 -0.63; O -0.07 2.33 -1.10; O 1.79 0.44 -1.87; O -2.35 1.13 0.41; In -0.15 0.76 -2.71; O 0.49 -2.83 0.49; O 1.77 1.95 1.27; O -2.23 -1.60 1.27; Ga -0.69 -2.40 1.83; O -1.81 -2.09 -1.79; O 0.44 -1.44 2.99; Mg -0.40 -3.13 -1.16; Mg -2.22 2.27 -1.20; O -2.24 0.69 -2.48", "imaginary_wavenumber_cm⁻¹": 221}, "end": {"hydrogen_is": "H on metal", "hydrogen": [{"nearest_O_Å": 2.499, "its_metals": "Ga at 1.70 Å (4 O), Mg at 1.92 Å (3 O)", "Bader_charge_e": -0.58}]}, "end_over_the_start_eV": {"r²SCAN": 0.35, "HSE06": 0.28, "DD-PBE0": 0.26, "HISS": 0.25, "HSE06, relaxed": 0.28}, "barrier_eV": {"r²SCAN": 0.77, "HSE06": 0.76, "DD-PBE0": 0.76, "HISS": 0.81, "HSE06, relaxed": 0.76}, "barrier's_range_across_methods": {"eV": 0.05, "percent_of_their_mean": 6}, "zero-point_change_eV": -0.06, "rates": {"100 °C": {"prefactor_THz": 22.0, "log10_of_the_rate_per_second": {"r²SCAN": 2.9, "HSE06": 3.1, "DD-PBE0": 3.0, "HISS": 2.4, "HSE06, relaxed": 3.0}, "range_in_decades": 0.7, "H's_rate_over_D's": 1.8}, "250 °C": {"prefactor_THz": 15.0, "log10_of_the_rate_per_second": {"r²SCAN": 5.7, "HSE06": 5.8, "DD-PBE0": 5.8, "HISS": 5.4, "HSE06, relaxed": 5.8}, "range_in_decades": 0.5, "H's_rate_over_D's": 1.5}, "400 °C": {"prefactor_THz": 12.0, "log10_of_the_rate_per_second": {"r²SCAN": 7.3, "HSE06": 7.4, "DD-PBE0": 7.4, "HISS": 7.0, "HSE06, relaxed": 7.4}, "range_in_decades": 0.4, "H's_rate_over_D's": 1.4}}}, {"hop": "from H on metal to a hydroxyl", "saddles_on_the_way": 1, "H_moves_Å": [2.12], "film's_change": {"furthest_move": "O by 0.82 Å", "move_over_0.5_Å": "2 O and 1 Mg", "bonds_broken": "2 In–O and 1 Mg–O"}, "saddle": {"its_unstable_mode_moves_most": "H", "hydrogen": [{"nearest_O_Å": 1.372, "next_O_Å": 2.35, "between_those_O_Å": 2.81, "nearest_O's_metals": "Mg at 1.90 Å (5 O), Mg at 2.01 Å (5 O), In at 2.05 Å (4 O)", "its_metals": "In at 1.89 Å (5 O), Mg at 2.11 Å (5 O), Mg at 2.32 Å (5 O)", "Bader_charge_e": 0.02}], "atoms_within_3.5_Å_of_the_moving_H_xyz": "H 0.00 0.00 0.00; O -0.97 -0.97 0.02; In 0.57 1.63 -0.78; Mg -1.68 0.51 1.17; Mg 0.31 -2.16 0.76; O 1.74 -1.48 -0.55; O -1.65 1.83 -0.67; In -1.14 -1.15 -2.02; O 0.15 0.30 -2.72; Ga 2.91 -0.13 -0.60; O 1.28 -1.64 2.33; O 2.77 1.50 0.34; O -1.45 2.15 2.26; O -1.41 -0.49 3.10", "imaginary_wavenumber_cm⁻¹": 1114}, "end": {"hydrogen_is": "a hydroxyl", "hydrogen": [{"nearest_O_Å": 1.002, "next_O_Å": 1.6, "between_those_O_Å": 2.6, "nearest_O's_metals": "Ga at 1.88 Å (4 O), In at 2.09 Å (5 O)", "Bader_charge_e": 0.62}], "trapped_electrons": {"of_the_highest_filled_level": "In with 3 O has 29% (and gains 0.88 e), Ga with 4 O has 7% (and gains 0.16 e)", "closest_of_those_metals": "In–Ga at 2.68 Å, against 3.13 in the perfect film"}}, "end_over_the_start_eV": {"r²SCAN": 0.18, "HSE06": 0.02, "DD-PBE0": 0.06, "HISS": 0.15, "HSE06, relaxed": 0.01}, "barrier_eV": {"r²SCAN": 1.01, "HSE06": 1.05, "DD-PBE0": 1.13, "HISS": 1.28, "HSE06, relaxed": 1.04}, "barrier's_range_across_methods": {"eV": 0.27, "percent_of_their_mean": 24}, "zero-point_change_eV": -0.06, "rates": {"100 °C": {"prefactor_THz": 170.0, "log10_of_the_rate_per_second": {"HSE06": 0.1, "DD-PBE0": -1.0, "HISS": -3.0, "HSE06, relaxed": 0.1}, "range_in_decades": 3.2, "H's_rate_over_D's": 2.8}, "250 °C": {"prefactor_THz": 78.0, "log10_of_the_rate_per_second": {"HSE06": 3.8, "DD-PBE0": 3.1, "HISS": 1.6, "HSE06, relaxed": 3.8}, "range_in_decades": 2.3, "H's_rate_over_D's": 1.9}, "400 °C": {"prefactor_THz": 57.0, "log10_of_the_rate_per_second": {"HSE06": 5.9, "DD-PBE0": 5.3, "HISS": 4.2, "HSE06, relaxed": 5.9}, "range_in_decades": 1.8, "H's_rate_over_D's": 1.7}}, "notes": ["At the saddle, in r²SCAN, the highest filled level lies over the conduction edge or within 0.3 eV of it, so in a larger cell the band may take its electrons.", "At the end, in r²SCAN, the highest filled level lies over the conduction edge or within 0.3 eV of it, so in a larger cell the band may take its electrons."]}]}], "note_on_the_runs": "A run of rough relaxations has up to four, with the time of all and the steps of the longest.", "run_times": ["rough r²SCAN relaxations of a search, in our DFT code, 11 runs (155 atoms): 153 to 1,251 s each on 4 vCPUs (AMD EPYC, Intel Xeon).", "rough r²SCAN bands, with their saddles and descents, in our DFT code, 44 runs (155 atoms): 255 to 4,515 s each on 4 vCPUs (AMD EPYC, Intel Xeon).", "r²SCAN saddle search and single point, in our DFT code, 7 runs (155 atoms): 171 to 881 s each on 8 vCPUs (AMD EPYC, Intel Xeon).", "a rough r²SCAN saddle and its descents, in our DFT code (155 atoms): 262 s on 4 vCPUs (AMD EPYC).", "single points in HSE06, DD-PBE0, HISS, with the search for lower states, in our DFT code, 2 runs (155 atoms): 37 s each on one H100.", "HSE06 saddle search and single point, in our DFT code (155 atoms): 30 s on one H100.", "r²SCAN relaxation and single point, in our DFT code, 6 runs (155 atoms): 134 to 672 s each on 8 vCPUs (AMD EPYC, Intel Xeon).", "HSE06 relaxation and single point, in our DFT code (155 atoms): 25 s on one H100.", "the whole cell's rough r²SCAN force constants, by finite differences, in our DFT code, 8 runs (155 atoms): 152 to 182 s each on one H100.", "single points in HSE06, DD-PBE0, HISS, with the search for lower states, in our DFT code, 9 runs (155 atoms): 529 to 1,266 s each on 16 vCPUs (AMD EPYC, Intel Xeon).", "HSE06 saddle search and single point, in our DFT code, 5 runs (155 atoms): 596 to 1,253 s each on 16 vCPUs (AMD EPYC, Intel Xeon).", "HSE06 relaxation and single point, in our DFT code, 5 runs (155 atoms): 306 to 535 s each on 16 vCPUs (AMD EPYC, Intel Xeon).", "single points in HSE06, DD-PBE0, HISS, with the search for lower states, in our DFT code (155 atoms): 1,741 s on 32 vCPUs (Intel Xeon)."]}